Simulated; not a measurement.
{"formula": "La3NpP2N8", "space_group": "P-3m1", "property": "magnetic ground state among collinear orders", "method": {"name": "r²SCAN", "program": "dft", "known_error": "On compounds of Ce, Yb and the actinides in our tests, it told rightly whether a magnet has a net moment or is an antiferromagnet in 29 of 41, and gave moments to 30 of 43 that have no magnetic order."}, "notes": ["The moments are spins alone, and a site's is that within a sphere whose radius is about 0.4 of its atom's shortest bond.", "The values with spin–orbit coupling rest on a further run, with no atom moved and the spins started along c. All the others leave it out. A small change in an actinide's spin doesn't show that the coupling matters little.", "A partly filled 5f shell has several states in r²SCAN, and a calculation can end in one that is up to 0.1 eV per atom above the lowest, with another gap and another ranking of the magnetic orders.", "The moments on neptunium are the spins alone, without the orbital moment, which opposes the spin and is usually as large or larger. The real moments on neptunium, and their order, may be quite different, or they may vanish.", "r²SCAN puts the filled 5f levels of neptunium too high and the empty ones too low, so the real gap may be much wider than r²SCAN's.", "The ground state's two gaps alone don't show whether spin–orbit coupling has inverted the bands."], "caution": "Some of these results are doubtful; see the notes after them.", "structure": {"cell": {"a": 5.63, "c": 7.103}, "sites": [["La", "1a", 0, 0, 0], ["La", "2d", "1/3", "2/3", 0.3216], ["Np", "1b", 0, 0, 0.5], ["P", "2d", "1/3", "2/3", 0.7862], ["N", "2d", "1/3", "2/3", 0.0106], ["N", "6i", 0.1771, 0.8229, 0.694]], "relaxed_in": "r²SCAN", "starting_structure": "a calculated one from the Alexandria database"}, "values": {"magnetic_order": "antiferromagnetic", "kind_of_order_is_decided_in_this_method": false, "net_moment_μB_per_formula_unit": 0.0, "site_moments_μB": {"Np": [1.85, -1.85]}, "with_spin_orbit": {"sizes_of_spin_moments_μB": {"Np": 1.73}}, "without_it_on_the_same_k_points": {"sizes_of_spin_moments_μB": {"Np": 1.85}}, "list_of_orders": [{"order": "the ground state's order (spins opposed in none of the Np–Np pairs at 5.63 Å and all at 7.10 Å)", "energy_meV_per_magnetic_atom": -0.4}, {"order": "parallel spins", "energy_meV_per_magnetic_atom": 0}, {"order": "spins opposed in 2/3 of the Np–Np pairs at 5.63 Å and all at 7.10 Å", "energy_meV_per_magnetic_atom": 4.0}, {"order": "spins opposed in 2/3 of the Np–Np pairs at 5.63 Å and half at 7.10 Å", "energy_meV_per_magnetic_atom": 4.5}]}, "ground_state": {"method": "r²SCAN", "program": "dft", "energy_above_hull_meV_per_atom": 26}, "notes_on_the_results": {"notes": ["By their coarse meshes of k-points, the list's energies can be several meV off.", "The magnetic order is undecided, since the lowest states are too close to rank with confidence. One of them has a net moment of 2.0 μB per formula unit, and the values are for another. Spins are parallel out to 5.63 Å, and opposed in all of the Np–Np pairs at 7.10 Å and in all at 9.06 Å. The spins form alternating (001) layers, 7.1 Å apart.", "This is the lowest state found from six collinear starts. The list's distances and energies, per Np, are from rougher runs with fewer k-points, on the structure relaxed from parallel spins. With the full k-points, and relaxed only where that promised a gain, this state lies 0.3 meV per Np below parallel spins. Relaxing this order promised next to no gain, so its structure is the one to which the parallel start relaxed. The gap depends on the order: in r²SCAN and on the same k-points, another state, with a net moment of 2.0 μB per formula unit, has a gap that is 0.07 eV narrower. The list leaves out further states, from +5.0 up.", "A run with spin–orbit coupling can settle in several states, so it was started both afresh and from the saved density of a run without the coupling. The start from the density gives the values with the coupling, since it ended 87 meV per Np atom below the fresh start, which had a gap of 0.18 eV. These starts can't rule out a still lower state. Each run that read the density was on the DFT code, and its time includes a repeat of the run that saved it."]}}